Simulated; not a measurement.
{"formula": "Sr2MgPt3Ge4", "space_group": "P-4m2", "property": "optical response and colour of a metal", "method": {"name": "r²SCAN", "program": "dft", "known_error": "In our tests on 21 metals, its reflectance near 633 nm missed the measured one by 4 percentage points in the median, but by 19 to 28 in copper, TiN and AuAl₂, and in an earlier test by 38 in VN."}, "notes": ["The spectrum is that of independent particles, without local fields or spin–orbit coupling. The free electrons' damping isn't calculated, but taken as 0.1 eV. The transitions between bands are smeared by 0.1 eV, and their lifetimes, which would smooth peaks and dips, are left out.", "A reflectance is a flat surface's at normal incidence, and the colour is that of its mirror reflection in daylight. They and ε are means over polarisations. The film is free-standing and has that mean ε, and the sunlight is AM1.5G. The sphere is far smaller than the wavelength, and a value for a range is a mean over photon energy. The dip is the lowest clear local minimum from 390 to 750 nm, and its place is only rough.", "The lowest plasmon is taken as the first energy at which ε₁ rises through zero with an ε₂ under 2, or under 5 if that zero is sharp. The strongest peak of energy loss can lie far higher. Over 8 eV ε₁ often grazes zero, so the plasmon can be many eV wide, and another zero could have counted. Its energy hasn't been tested against measurement."], "structure": {"cell": {"a": 4.385, "c": 10.521}, "sites": [["Sr", "2g", 0, 0.5, 0.256], ["Mg", "1a", 0, 0, 0], ["Pt", "1b", 0.5, 0.5, 0], ["Pt", "2g", 0, 0.5, 0.6175], ["Ge", "1c", 0.5, 0.5, 0.5], ["Ge", "1d", 0, 0, 0.5], ["Ge", "2g", 0, 0.5, 0.8576]], "relaxed_in": "r²SCAN", "starting_structure": "a calculated one from the Alexandria database"}, "values": {"unscreened_plasma_energy_of_free_electrons_eV": 4.77, "least_unscreened_plasma_energy_over_polarisations_eV": 3.84, "polarisation_of_plasmon_and_onset": "across c", "lowest_plasmon_eV": 13.54, "interband_onset_eV": null, "reflectance_percent": {"450 nm": 41, "550 nm": 53, "633 nm": 60, "650 nm": 61}, "permittivity_at_633_nm": {"ε1": -7.2, "ε2": 12}, "dip_in_reflectance": {"wavelength_nm": 400, "reflectance_percent": 27}, "interband_ε2": {"0.5 eV": 65, "0.75 eV": 40, "1 eV": 21, "1.25 eV": 19, "1.5 eV": 16, "2 eV": 11, "3 eV": 5.2, "5 eV": 6.5}, "plasmonic_quality_−ε1/ε2_at_633_nm": 0.6, "colour_CIELAB": {"L*": 78, "a*": 0, "b*": 14, "C*": 14}, "sunlight_absorbed_by_an_opaque_piece_percent": 39, "daylight_through_a_10_nm_film_percent": 41, "width_of_hyperbolic_range_eV": 0.0, "absorption_of_a_small_sphere_in_water_um2_per_um3": {"400 to 700 nm": 30, "700 to 1350 nm": 6.7}, "mean_interband_ε2_from_800_to_2500_nm": 29}, "ground_state": {"method": "r²SCAN", "program": "dft", "energy_above_hull_meV_per_atom": 43, "magnetic_order": "none"}, "notes_on_the_results": {"notes": ["The free electrons' plasma energy is 4.77 eV (5.2 across c and 3.8 along c). The plasmon is given for light polarised across c, where the crystal conducts best. That polarisation's ε₁ first rises through zero at 2.85 eV, but with an ε₂ of 6.3 that is too damped to count as a plasmon. The lowest zero that is sharp, or has little loss, is the plasmon at 13.54 eV. By axis, the lowest plasmons are: none under 8 eV (a zero at 2.85 eV is too damped) across c and 2.96 eV along c.", "Up to 8 eV, the mean ε₂ of the transitions between bands has a local peak of 9.0 at 3.6 eV. For light polarised across c, the ε₂ of the transitions between bands is already over 1 at 0.3 eV, the lowest energy that is looked at, so no onset is given. A clear window, in which it stays under 1 just above the plasmon, is looked for only where the plasmon lies under 5 eV.", "At 633 nm, depending on the polarisation, it reflects 58% across c and 64% along c, a contrast of 6 points.", "Between 0.5 and 5 eV, a small sphere of it in water absorbs with its most prominent peak at 2.84 eV, where its cross-section for each volume is 45 μm² per μm³ and ε is −2.0 + 4.4i for the polarisation that absorbs most. By 5 eV that cross-section has risen further, to 56. The sphere's plasmon needs ε₁ near −3.5 and a small ε₂.", "From 5.16 eV to 6.97 eV, ε₁ is negative for one polarisation and positive for another, and that is the widest of several such stretches. But to count as hyperbolic it has to be larger in size than ε₂ in both, and no such range is 0.05 eV wide. Within that stretch it comes nearest at 5.78 eV, where ε is 0.98 + 6.4i across c and −0.92 + 6.1i along c."]}, "run_times": {"this_property": ["r²SCAN single point with independent-particle optics (10 atoms, 294 k-points, 147-point k-mesh for the optics, 157 bands, k·p interpolation between the k-points): 2.2 min on 4 vCPUs (AMD EPYC)."]}}